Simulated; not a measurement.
{"formula": "La4BiPS2", "space_group": "P2/m", "property": "Bader charges", "method": {"name": "r²SCAN+rVV10, with Bader's analysis of the density", "program": "our DFT code", "known_error": "In our tests on over 100 crystals, our DFT code's and VASP's mean charges of an element differed by 0.01 e in the median, and by about 0.3 e at most, in perchlorates, where our DFT code's match a calculation with all the electrons."}, "notes": ["Sites are numbered by element in the order of the structure's list, and are given only where an element's atoms differ by 0.05 e or more.", "A Bader charge is not an oxidation state: in a salt it's usually smaller, and in an alloy it also counts how the atoms share the space.", "Our own script averages the atoms' charges, and gives any maximum of the density on a bond between two like atoms of a non-metal or metalloid to those atoms.", "Electrons between the atoms, as in an electride, count as an atom's unless the density has a maximum there.", "The values leave out spin–orbit coupling."], "values": {"mean_charges_e": {"La": 1.6, "Bi": -1.55, "P": -1.84, "S": -1.51}, "charges_of_unlike_sites_e": {"La1": 1.64, "La2": 1.57, "S1": -1.48, "S2": -1.55}, "mean_basin_volumes_Å3": {"La": 23.3, "Bi": 41.5, "P": 33.5, "S": 30.1}}, "structure": {"cell": {"a": 7.414, "b": 4.322, "c": 7.56, "beta": 109.49}, "sites": [["La", "2m", 0.2536, 0, 0.7366], ["La", "2n", 0.2658, 0.5, 0.2714], ["Bi", "1a", 0, 0, 0], ["P", "1f", 0, 0.5, 0.5], ["S", "1e", 0.5, 0.5, 0], ["S", "1g", 0.5, 0, 0.5]], "relaxed_in": "r²SCAN+rVV10", "starting_structure": "a calculated one from the Alexandria database"}, "ground_state": {"method": "r²SCAN+rVV10", "program": "our DFT code", "energy_above_hull_meV_per_atom": 76, "magnetic_order": "none"}, "run_times": {"this_property": ["Our DFT code, r²SCAN+rVV10 single point with Bader charges (8 atoms, 384 k-points): 15 s on 16 vCPUs (AMD EPYC)."]}}